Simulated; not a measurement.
{"formula": "Mg3RhCu", "space_group": "Cmcm", "property": "optical response and colour of a metal", "method": {"name": "r²SCAN", "program": "dft", "known_error": "In our tests on 21 metals, its reflectance near 633 nm missed the measured one by 4 percentage points in the median, but by 19 to 28 in copper, TiN and AuAl₂, and in an earlier test by 38 in VN."}, "notes": ["The spectrum is that of independent particles, without local fields or spin–orbit coupling. The free electrons' damping isn't calculated, but taken as 0.1 eV. The transitions between bands are smeared by 0.1 eV, and their lifetimes, which would smooth peaks and dips, are left out.", "A reflectance is a flat surface's at normal incidence, and the colour is that of its mirror reflection in daylight. They and ε are means over polarisations. The film is free-standing and has that mean ε, and the sunlight is AM1.5G. The sphere is far smaller than the wavelength, and a value for a range is a mean over photon energy. The dip is the lowest clear local minimum from 390 to 750 nm, and its place is only rough.", "r²SCAN puts the filled d bands of Cu too high, so any transitions from them begin too low, in a true metal by some tenths of an eV.", "The lowest plasmon is taken as the first energy at which ε₁ rises through zero with an ε₂ under 2, or under 5 if that zero is sharp. The strongest peak of energy loss can lie far higher. Over 8 eV ε₁ often grazes zero, so the plasmon can be many eV wide, and another zero could have counted. Its energy hasn't been tested against measurement."], "structure": {"cell": {"a": 4.453, "b": 16.349, "c": 4.455}, "sites": [["Mg", "4c", 0, 0.0652, 0.25], ["Mg", "4c", 0, 0.2494, 0.25], ["Mg", "4c", 0, 0.4319, 0.25], ["Rh", "4c", 0, 0.8441, 0.25], ["Cu", "4c", 0, 0.6595, 0.25]], "relaxed_in": "r²SCAN", "starting_structure": "a calculated one from the Alexandria database"}, "values": {"unscreened_plasma_energy_of_free_electrons_eV": 5.75, "least_unscreened_plasma_energy_over_polarisations_eV": 4.68, "polarisation_of_plasmon_and_onset": "along c", "lowest_plasmon_eV": 12.87, "interband_onset_eV": null, "reflectance_percent": {"450 nm": 56, "550 nm": 53, "633 nm": 58, "650 nm": 61}, "permittivity_at_633_nm": {"ε1": -6.1, "ε2": 11}, "dip_in_reflectance": {"wavelength_nm": 550, "reflectance_percent": 53}, "interband_ε2": {"0.5 eV": 100, "0.75 eV": 46, "1 eV": 22, "1.25 eV": 13, "1.5 eV": 11, "2 eV": 11, "3 eV": 10, "5 eV": 3.7}, "plasmonic_quality_−ε1/ε2_at_633_nm": 0.56, "colour_CIELAB": {"L*": 79, "a*": 3, "b*": -2, "C*": 4}, "sunlight_absorbed_by_an_opaque_piece_percent": 30, "daylight_through_a_10_nm_film_percent": 33, "width_of_hyperbolic_range_eV": 0.0, "absorption_of_a_small_sphere_in_water_um2_per_um3": {"400 to 700 nm": 22, "700 to 1350 nm": 4.6}, "mean_interband_ε2_from_800_to_2500_nm": 32}, "ground_state": {"method": "r²SCAN", "program": "dft", "energy_above_hull_meV_per_atom": 46, "magnetic_order": "none"}, "notes_on_the_results": {"notes": ["The free electrons' plasma energy is 5.75 eV (6.2 along a, 4.7 along b and 6.2 along c). The plasmon is given for light polarised along c, where the crystal conducts best. With the transitions between bands, the lowest plasmon lies at 12.87 eV, where that polarisation's ε₁ rises through zero and ε₂, with the free electrons' part, is 0.93.", "Up to 8 eV, the mean ε₂ of the transitions between bands has a local peak of 13 at 2.4 eV. For light polarised along c, the ε₂ of the transitions between bands is already over 1 at 0.3 eV, the lowest energy that is looked at, so no onset is given. A clear window, in which it stays under 1 just above the plasmon, is looked for only where the plasmon lies under 5 eV.", "At 633 nm, depending on the polarisation, it reflects 60% along a, 58% along b and 57% along c, a contrast of 3 points.", "The absorption of a small sphere of it in water has no strong, clear peak between 0.5 and 5 eV, but rises to 141 μm² per μm³ by 5 eV. The sphere's plasmon needs ε₁ near −3.5 and a small ε₂."]}, "run_times": {"this_property": ["r²SCAN single point with independent-particle optics (10 atoms, 384 k-points, 192-point k-mesh for the optics, 129 bands, k·p interpolation between the k-points): 99 s on 4 vCPUs (AMD EPYC)."]}}